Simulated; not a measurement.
{"formula": "AgCd2InS4", "space_group": "I-42m", "property": "large polarons", "method": {"name": "r²SCAN+rVV10, by Fröhlich's model and Feynman's solution of it, from the band masses, the Born charges and the vibrations at Γ, with the response to a field in r²SCAN", "program": "dft", "known_error": "In our tests on six simple semiconductors and halides, the electrons' coupling lay within 20% of the value that follows from measurements in five (listed by Devreese, arXiv:cond-mat/0004497) and was half of it in CuCl (whose measured phonon we took from memory), and holes, edges of d or f bands and compounds of Pb, Bi or Po weren't tested."}, "notes": ["Spin–orbit coupling is left out. Where an edge is made of the levels of In, other than s levels, it can change that carrier's mass severalfold, and the other values change with the mass.", "Masses are in electron masses, at the polar phonons' energy from each band edge, and α is the Fröhlich coupling. The model leaves out short-range forces, which can trap a carrier whatever its α.", "The remaining notes are on the crystal's structure and ground state.", "r²SCAN+rVV10 puts Cu's and Ag's filled d levels too high, so such a compound's gap is typically 0.6 to 1.1 eV too narrow, and can close."], "caution": "Some of these results are doubtful; see the notes after them.", "values": {"electron_frohlich_coupling": 0.428, "electron_polaron_binding_meV": 15, "electron_polaron_mass_m_e": 0.16, "hole_frohlich_coupling": 0.918, "hole_polaron_binding_meV": 33, "hole_polaron_mass_m_e": 0.84, "mean_longitudinal_polar_phonon_meV": 35}, "structure": {"cell": {"a": 5.868, "c": 11.449}, "sites": [["Ag", "2a", 0, 0, 0], ["Cd", "4d", 0, 0.5, 0.25], ["In", "2b", 0, 0, 0.5], ["S", "8i", 0.2444, 0.2444, 0.377]], "relaxed_in": "r²SCAN+rVV10", "starting_structure": "a calculated one from the Alexandria database"}, "ground_state": {"method": "r²SCAN+rVV10", "program": "dft", "energy_above_hull_meV_per_atom": 5, "magnetic_order": "none"}, "notes_on_the_results": {"notes": ["ε∞ is 6.00 and ε₀ is 9.17, and 1/ε∞ − 1/ε₀, as a mean over directions, is 0.0576. The longitudinal polar modes that screen most lie between 31 and 41 meV.", "Electrons, at Γ: the conductivity mass is 0.15, and α uses ⟨√m⟩² = 0.14. Summed over the polar modes, α is 0.43, and with a mean phonon of 35 meV the length √(ħ/2mω) is 27.4 Å. The polaron is bound by 15.3 meV, and its mass is 0.16.", "Holes, at Γ: the conductivity mass is 0.69, and α uses ⟨√m⟩² = 0.66. Summed over the polar modes, α is 0.92, and with a mean phonon of 35 meV the length √(ħ/2mω) is 12.7 Å. The polaron is bound by 33.0 meV, and its mass is 0.84. With the band's anisotropy, the coupling adds to the polaron's mass, to first order, as α = 1.11 would in a round band. By direction and band, the masses run from about 0.17 to 1.1 or more, so one mass stands for them only roughly.", "Each band within 0.12 eV of an edge is calculated out to 0.4 Å⁻¹ from it, and interpolated smoothly between the calculated directions. The conductivity mass is from the carriers' mean squared speed in those bands, by Boltzmann's weights. Their kT is set to two fifths of the phonons' energy, so that a parabolic band's current would be carried at that energy.", "For the coupling and the range of masses, a band is taken as a parabola in each direction, which understates α and the polaron's mass where it flattens further out. Where it doesn't reach the phonons' energy, the parabola is fitted where it comes nearest to that, and is rough. In the coupling, a split-off band counts by its Boltzmann factor at 300 K, or is left out if it's over 0.04 eV away and flat in some direction. A polaron's mass is the conductivity mass times the factor that Feynman's whole solution gives for the ellipsoid that best fits its band.", "With so narrow a calculated gap, ε∞ and a light band's mass can be far off, and the polarons' values with them."]}, "run_times": {"this_property": ["r²SCAN+rVV10 finite-difference Γ-point phonons with their ground state (8 atoms, 147 k-points): 80 s on 16 vCPUs (AMD EPYC).", "r²SCAN DFPT permittivity and Born charges with their ground state, 2 runs (8 atoms): 83 s (147 k-points, 256-point k-mesh for the field's response in a reduced basis) and 5.5 min (432 k-points, 1,176-point k-mesh for the field's response in a reduced basis) on 16 vCPUs (AMD EPYC).", "r²SCAN+rVV10 single point with band energies (8 atoms, 75 k-points, bands at 49 k-points): 18 s on 4 vCPUs (AMD EPYC).", "Together these used 2.2 vCPU-hours."]}}